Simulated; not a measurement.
{"title": "Selective deposition: MoCl₅ [molybdenum pentachloride] on a layer of the inhibitor butanal on bare Pt(111)", "layer": {"each_molecule_binds_by": "butanal → C₄H₇O* + ½ H₂", "molecules_in_the_full_cell": 9, "molecules_per_nm2": 5.4, "note": "The layer is taken as given here, whether or not it would form and last at a process's temperature."}, "notation": "A star marks what is bound to the surface, and an inhibitor's group is written as its formula in square brackets.", "series": [{"series": "Selective deposition: MoCl₅ [molybdenum pentachloride] on a layer of butanal on each surface", "what_changes": "the surface"}, {"series": "Selective deposition: each precursor on a layer of butanal on bare Pt(111)", "what_changes": "the precursor"}, {"series": "Selective deposition: MoCl₅ [molybdenum pentachloride] on a layer of each inhibitor on bare Pt(111)", "what_changes": "the inhibitor"}], "method": {"slab": "The slab was cut from the bulk crystal, with 4 atomic layers. The lowest 2 are held at the bulk's places. Its pattern was then repeated in a wider cell. Learned potentials proposed the layer's packing. For this record DFT relaxed all but the 50 held atoms of the slab's 208 (Pt₁₀₀C₃₆H₆₃O₉), in a periodic cell of 13.88 by 13.88 Å at 120° (1.67 nm²) that is 30 Å high. Those atoms and that height are the full layer's.", "dft": "Plane-wave PAW DFT, with a cutoff of 570 eV (around which the plane waves fade out), a 2×2 mesh of k-points shifted from Γ by 0.5 and 0.5 of a step, Gaussian smearing of 0.2 eV and a dipole correction. Each gas is one molecule in a box, at the same cutoff. Structures were converged on r²SCAN+rVV10's own forces, to 0.05 eV/Å, or at worst 0.1, unless a doubt says otherwise, by our optimiser, in which a learned potential only chooses the next point. Each energy is then a single point with a search for lower electronic states, magnetic ones included. The values in optB88-vdW and rev-vdW-DF2 are such single points on r²SCAN+rVV10's structures, and not those methods' own minima or saddles.", "search": "The structures were proposed by the potential PET-MAD (PET-MAD-S 1.6, learned from r²SCAN without spin), with D3(BJ) added. For binding, the whole precursor was dropped on the layer from up to 26 starts, and the lowest were briefly annealed with the layer. A reaction's own start counts as bound too, unless the potential's way in to it has a hump that would hinder it. A lower start behind such a hump is noted, or listed as a reaction if it binds by over 1.8 eV. Each search's energies count from the lowest, in DFT, of a few forms of the layer alone, among them any lower one that it had itself made. These reactions were searched, unless a note says otherwise: the sort that is fastest on the clean face and up to two others, at the roomiest places that the layer leaves, and the likeliest of a few sorts of attack on the inhibitor. For each, the precursor was lowered into the layer from up to 26 starts, held with its bonds half made, and annealed. The lowest structures were climbed to saddles, or scanned along those bonds. Where the top was low, the precursor was also drawn back out by stages, to look for a higher point on its way in. DFT then converged the best path's top and its products, but didn't follow the path between them. A saddle has a negative curvature in DFT along the reacting bonds, and may have soft unstable motions besides. Where none was reached, the top is a structure that springs held, without the springs' energy, which can lie above or below the true saddle. Where the way in has a top too, the values are for the one whose free energy at 500 K is estimated to be higher, and each rate takes whichever is higher by its own method and temperature. A second learned potential also annealed some of the best structures, and its structure is used where DFT found that clearly lower. A lower pose or path, or another reaction altogether, may exist.", "warnings": "The optimiser's points go through the program's interface for dynamics, which can warn of a trajectory's energy whenever the search jumps to an unrelated structure. A real change of electronic state at a given structure shows against its single point, and is then listed as a doubt.", "states": "All of these are r²SCAN+rVV10's, unless a key names another method. An atom's number is its place in the cell, and a bonded neighbour is any atom within about 1.3 times the sum of the covalent radii, which at a saddle can be a mere contact. Energies count from the surface before the step, with any arriving gas far away. Atoms' moments are Hirshfeld's. The dipole is the whole cell's, and is positive where its positive end is on top. The room above a site is the mean distance to the inhibitors' nearest heavy atom from points 1.5, 3 and 4.5 Å above it, each counted up to 6 Å. Positions are those of the precursor and the atoms that hold it, with the vacuum along +z.", "rates": "Rates are by transition-state theory, from each named method's energies on r²SCAN+rVV10's structures, with a value for each temperature. The spread is the range of the methods' logarithms. rev-vdW-DF2 and optB88-vdW are close kin, so their agreement shows little. Gases are ideal, with their translation, rigid rotation, symmetry number and spin. Vibrations from the clean face are r²SCAN+rVV10's harmonic ones for the same sort of state without the inhibitor, so they leave out any entropy that crowding takes. Estimated vibrations come from a rule of ours, which turns a gas's rigid motions into soft vibrations and is fitted to calculated ones, so their prefactors are only typical ones. On 919 calculated states, most of them outside that fit, it misses the free energy's thermal part by 12% on average (about 13-fold in a rate at 280 °C), and by far more with bulky ligands, so it's shifted to match a like calculated state where there is one. Every site is taken to cover 0.2 nm², to match the calculated one, to ignore its neighbours and to trap each molecule that strikes it while it's empty. Desorption follows from that by detailed balance. “At once” marks a constant over kT/h, about 10¹³ s⁻¹, where this theory fails and no spread is given. A reaction's rate is how fast an unreacted site is converted for good, if that were its only reaction. A product can fall back until its by-product leaves, or until a further step uses it up, which is assumed to take a second. Only the time that a site spends unreacted is counted, so a rate can exceed that step's. The rate includes the wait for a molecule, so it can't exceed the collisions, and methods that all reach that limit may still differ on the barrier. Tunnelling, other conformers and a weakly bound molecule's free gliding are left out, so the spread isn't the whole error. These are single steps on an ideal face, and not rates of growth. An unbonded top on the way in has a loose molecule's estimate, plus 0.14 eV at 500 K, which is the mean excess of six such tops' own vibrations on oxides."}, "known_errors": ["This method's transition states missed our check against measurements: r²SCAN+rVV10 put 18 of 19, mostly of small molecules on silicon and metals, lower against the gas than experiments do, and was off by 0.38 eV on average (76% of their mean size, or 3.7 decades in a rate at 250 °C), and rev-vdW-DF2 by 0.30 eV (59%). A second check judged r²SCAN+rVV10's mean errors by pass marks that we fixed beforehand. Its measurements are mostly of small molecules, and its desorptions mostly of weakly bound ones, near 200 K. The 55 free-energy barriers to desorption from metals were 22% off, mostly too high, which passes, but is no better than guessing one value for all (rev-vdW-DF2 was 30% off, mostly too low, and misses). Without Au and Ag r²SCAN+rVV10's error is 32%, which would miss. The 31 on bare oxides and graphite were 18% off, which passes (rev-vdW-DF2 was 29% off, and misses). The 20 prefactors of desorption were 1.5 decades off, mostly too high, which only just passes, but is no better than guessing one value for all. The 16 free-energy barriers to a first reaction on metals were 26% off, mostly too low, which misses (rev-vdW-DF2 was 26% off, mostly too low, and misses). The 14 free-energy barriers to a layer's decomposition on metals were 51% off, mostly too high, which misses, and is no better than guessing one value for all (rev-vdW-DF2 was 50% off, and misses). The worst was four times too high, in a perfect layer that left its fragments no free site, and 3 more layers gave no value. The 10 chances that a precursor reacts at a collision were 4.2 decades off, too high in 8, which misses, and is no better than guessing one value for all (rev-vdW-DF2 was 4.0 decades off, too high in 8, and misses). About half of those references are our estimates from the dose that saturates a face, whereas the calculation is for its best site. The 12 chances that H₂ or CH₄ reacts at a collision with a metal were 1.6 decades off, too high in 12, which passes (rev-vdW-DF2 was 1.0 decades off, too high in 10, and passes). The 43 full layers' densities were 27% off, which misses. On metals the outcome was right for 42 of 43 molecules that react on heating, and 18 of 27 that leave whole, which misses. Another 5 of its slowest cases hadn't ended. No rate was checked for a precursor of Mo, Ru or Hf, on a native oxide, or for any precursor on a layer.", "The layer is one packing in a small periodic cell, on an ideal slab, and a missing molecule repeats in every cell. A real layer has a range of gaps, and boundaries and dirt, and can spread aside to make room. A co-reactant can also change it, as by hydrolysing a silane's remaining ligands. So these numbers don't say whether a real film grows. No barrier in a layer has been checked against a measurement.", "Forty cases on layers were searched again, from another seed and with twice the effort. In r²SCAN+rVV10, 76 bound states moved by 0.06 eV on average (5% of the binding), and three were lower by 0.2 to 0.9 eV. 126 reactions' tops moved by 0.15 eV (13% of their mean distance from the gas's level): 12 were lower by 0.2 to 1.3 eV, and 14 higher by 0.2 to 1.0. So the fastest rate at 250 °C moved over a hundredfold on 17 of 75 faces. Both searches share their potentials and their rules for sites, and can miss the same path.", "Outside the rates, energies are electronic ones, extrapolated to no smearing, with no zero-point, thermal or entropy terms and no spin–orbit coupling. They hold for this slab and coverage, and the slab's size wasn't varied for this case.", "These are calculated steps on ideal slabs, and no forecast of whether or where a film grows, even where the methods agree. A rule that we built on such steps called 22 of 50 published cases of selective deposition rightly (44%), where always saying “no selectivity” gets 25."], "on_the_full_layer": {"the_layer_alone": {"room_above_the_roomiest_site_Å": 2.3, "work_function_eV": 4.03, "dipole_e_Å": 1.67}, "binding": {"doubts": ["Some of these results are doubtful; see the notes after them."], "value": {"quantity": "adsorption energy of the whole precursor, which is negative where it binds", "eV": {"r²SCAN+rVV10": -0.94, "optB88-vdW": -1.02, "rev-vdW-DF2": -0.76}, "agreement": "The slab's 3 methods with dispersion agree on the sign, and span 0.26 eV, or 28% of r²SCAN+rVV10's value."}, "held_by": "the charge that it has traded with the surface, with no bond or hydrogen bond, going by distances", "shortest_distances_Å": {"its Cl to an inhibitor's H": 2.83}, "height_of_its_Mo_above_the_undisturbed_layer's_highest_heavy_atom_Å": 2.6, "bader_charge_of_the_bound_molecule_e": -0.49, "notes_on_the_results": {"doubts": ["The bound precursor is partly or wholly an ion, with no bond to the face or the layer. Such ions repel, so this binding holds only for about one to a cell, and doesn't show that they would fill the sites. No hybrid checked that transfer of charge, which semilocal functionals tend to overstate.", "The search met a form of the layer that lies 0.19 eV below the one that it was given, and its energies count from that."]}}, "reactions": [{"sort": "scission of its Mo–Cl bond", "equation": "MoCl₅ → MoCl₄* + Cl*"}, {"sort": "an attack at the O that anchors the inhibitor, with a ligand going to the face's Pt", "equation": "[C₄H₇O]* + MoCl₅ → Cl* + [C₄H₇O]MoCl₄*", "outcome": "DFT converged a saddle. On the way in between the inhibitors, the potential found no hump that lay above both its own top of the reaction and a level 1.1 eV under the gas.", "doubts": ["Some of these results are doubtful; see the notes after them."], "values": [{"quantity": "energy of the saddle, from the layer and the gas apart", "eV": {"r²SCAN+rVV10": 0.53, "optB88-vdW": 1.31, "rev-vdW-DF2": 1.43}, "agreement": "The slab's 3 methods with dispersion agree on the sign, and span 0.90 eV, or 170% of r²SCAN+rVV10's value."}, {"quantity": "barrier, from the bound precursor to the saddle", "eV": {"r²SCAN+rVV10": 1.47, "optB88-vdW": 2.32, "rev-vdW-DF2": 2.19}, "agreement": "The slab's 3 methods with dispersion span 0.85 eV, or 58% of r²SCAN+rVV10's value."}, {"quantity": "reaction energy with all the products on the surface, from the layer and the gas apart", "eV": {"r²SCAN+rVV10": 0.23, "optB88-vdW": 0.97, "rev-vdW-DF2": 1.09}, "agreement": "The slab's 3 methods with dispersion agree on the sign, and span 0.86 eV, or 374% of r²SCAN+rVV10's value."}], "states": [{"state": "the reaction's top", "energy_eV": 0.53, "lengths_Å": {"Mo209–O141": 2.12, "Mo209–Cl210": 3.07, "Cl210–Pt92": 2.38}, "height_of_its_Mo_above_the_undisturbed_layer's_highest_heavy_atom_Å": -1.1, "bonded_neighbours_Å": {"Pt92": "Cl210 2.38, 9 Pt at 2.71 to 2.92", "O141": "C140 1.25, Mo209 2.12", "Mo209": "O141 2.12, Cl214 2.28, Cl213 2.28, Cl211 2.32, Cl212 2.36", "Cl210": "Pt92 2.38"}, "bader_charges_e": {"Pt92": 0.09, "O141": -1.21, "Mo209": 1.92, "Cl210": -0.48}, "moments_muB": {"cell": 2.27, "Pt92": 0.0, "O141": 0.0, "Mo209": 1.65, "Cl210": 0.01}, "work_function_eV": 4.87, "dipole_e_Å": 0.89}, {"state": "the products on the surface", "energy_eV": 0.23, "lengths_Å": {"Mo209–O141": 2.08, "Mo209–Cl210": 3.92, "Cl210–Pt92": 2.41}, "height_of_its_Mo_above_the_undisturbed_layer's_highest_heavy_atom_Å": -0.7, "bonded_neighbours_Å": {"Pt92": "Cl210 2.41, 9 Pt at 2.66 to 2.99", "O141": "C140 1.25, Mo209 2.08", "Mo209": "O141 2.08, Cl214 2.26, Cl213 2.29, Cl211 2.36, Cl212 2.37", "Cl210": "Pt92 2.41, Pt87 2.46"}, "bader_charges_e": {"Pt92": 0.07, "O141": -1.18, "Mo209": 1.93, "Cl210": -0.38}, "moments_muB": {"cell": 2.37, "Pt92": 0.0, "O141": -0.01, "Mo209": 1.65, "Cl210": 0.0}, "work_function_eV": 4.88, "dipole_e_Å": 0.89}], "notes_on_the_results": {"doubts": ["Its saddle wasn't followed down to the reactants and the products.", "The search met a form of the layer that lies 0.19 eV below the one that it was given, and its energies count from that."]}}], "rates": {"celsius": [250, 400, 550], "gas_pressure_Pa": 10, "log10_collisions_with_a_site_per_second": [4.1, 4.1, 4.0], "the_whole_molecule": {"vibrations": "estimated", "entropy_of_adsorption_J_per_mol_K_at_400_C_and_1_bar": -172, "desorption": {"log10_prefactor_per_second_at_400_C": 16.8, "arrhenius_activation_energy_eV_at_400_C": {"r²SCAN+rVV10": 0.79, "rev-vdW-DF2": 0.62, "optB88-vdW": 0.87}, "log10_rate_constant_per_second": {"r²SCAN+rVV10": [9.2, 10.9, 12.0], "rev-vdW-DF2": [10.9, 12.2, 13.1], "optB88-vdW": [8.4, 10.3, 11.5], "spread": [2.5, 1.9, 1.6]}}, "log10_share_of_sites_taken_if_it_did_not_react": {"r²SCAN+rVV10": [-5.0, -6.8, -7.9], "rev-vdW-DF2": [-6.7, -8.2, -9.0], "optB88-vdW": [-4.3, -6.2, -7.5], "spread": [2.4, 2.0, 1.5]}}, "reactions": [{"equation": "MoCl₅ → MoCl₄* + Cl*"}, {"equation": "[C₄H₇O]* + MoCl₅ → Cl* + [C₄H₇O]MoCl₄*, where the inhibitor's group is in square brackets", "note": "By r²SCAN+rVV10 at 250 °C its product mostly falls back, so its rate rests on the assumed further step, and would be higher if that is quicker.", "vibrations": "estimated", "over_its_transition_state_from_the_bound_molecule": {"log10_prefactor_per_second_at_400_C": 11.9, "log10_rate_constant_per_second": {"r²SCAN+rVV10": [-2.2, 0.9, 2.9], "rev-vdW-DF2": [-9.2, -4.5, -1.5], "optB88-vdW": [-10.4, -5.5, -2.3], "spread": [8.2, 6.4, 5.2]}}, "log10_rate_per_site_per_second_if_it_were_the_only_reaction": {"r²SCAN+rVV10": [-16.8, -16.1, -15.7], "rev-vdW-DF2": [-25.1, -22.6, -20.9], "optB88-vdW": [-24.0, -21.7, -20.2], "spread": [8.3, 6.5, 5.2]}}]}}, "on_the_layer_with_one_molecule_missing": {"the_layer_alone": {"room_above_the_roomiest_site_Å": 2.8, "work_function_eV": 4.21, "dipole_e_Å": 1.49}, "binding": {"doubts": ["Some of these results are doubtful; see the notes after them."], "value": {"quantity": "adsorption energy of the whole precursor, which is negative where it binds", "eV": {"r²SCAN+rVV10": -1.18, "optB88-vdW": -0.97, "rev-vdW-DF2": -0.78}, "agreement": "The slab's 3 methods with dispersion agree on the sign, and span 0.40 eV, or 34% of r²SCAN+rVV10's value."}, "held_by": "the charge that it has traded with the surface, with no bond or hydrogen bond, going by distances", "shortest_distances_Å": {"its Cl to an inhibitor's H": 2.64}, "height_of_its_Mo_above_the_undisturbed_layer's_highest_heavy_atom_Å": 1.4, "bader_charge_of_the_bound_molecule_e": -0.62, "notes_on_the_results": {"doubts": ["The whole precursor also has a lower state between the inhibitors. In r²SCAN+rVV10 it lies at -1.68 eV from the gas, and a held structure on that way in at -0.97. The rates don't wait in it, and so may be too high where it's cool.", "The bound precursor is partly or wholly an ion, with no bond to the face or the layer. Such ions repel, so this binding holds only for about one to a cell, and doesn't show that they would fill the sites. No hybrid checked that transfer of charge, which semilocal functionals tend to overstate.", "The search met a form of the layer that lies 0.26 eV below the one that it was given, and its energies count from that."]}}, "reactions": [{"sort": "scission of its Mo–Cl bond", "equation": "MoCl₅ → MoCl₄* + Cl*", "outcome": "Its products didn't keep their bonds as DFT relaxed them."}, {"sort": "an attack at the O that anchors the inhibitor, with a ligand going to the face's Pt", "equation": "[C₄H₇O]* + MoCl₅ → Cl* + [C₄H₇O]MoCl₄*", "outcome": "Its products didn't keep their bonds as DFT relaxed them."}], "rates": {"celsius": [250, 400, 550], "gas_pressure_Pa": 10, "log10_collisions_with_a_site_per_second": [4.1, 4.1, 4.0], "the_whole_molecule": {"vibrations": "estimated", "entropy_of_adsorption_J_per_mol_K_at_400_C_and_1_bar": -172, "desorption": {"log10_prefactor_per_second_at_400_C": 16.8, "arrhenius_activation_energy_eV_at_400_C": {"r²SCAN+rVV10": 1.04, "rev-vdW-DF2": 0.63, "optB88-vdW": 0.83}, "log10_rate_constant_per_second": {"r²SCAN+rVV10": [6.8, 9.1, 10.5], "rev-vdW-DF2": [10.7, 12.1, 13.0], "optB88-vdW": [8.9, 10.7, 11.8], "spread": [3.9, 3.0, 2.5]}}, "log10_share_of_sites_taken_if_it_did_not_react": {"r²SCAN+rVV10": [-2.7, -5.0, -6.4], "rev-vdW-DF2": [-6.6, -8.0, -8.9], "optB88-vdW": [-4.7, -6.6, -7.7], "spread": [3.9, 3.0, 2.5]}}}, "notes_on_the_results": {"doubts": ["No reaction with lasting products was found, which doesn't show that there is none."]}}, "run_times": ["annealing of the layer with the learned potential PET-MAD and D3(BJ), 2 runs (196 to 208 atoms): 1,458 to 2,176 s each on 16 vCPUs (AMD EPYC).", "search for the precursor's poses on the layer with the learned potential PET-MAD and D3(BJ), 2 runs (202 to 214 atoms): 709 to 1,207 s each on 16 vCPUs (AMD EPYC).", "search for the precursor's reaction in the layer with the learned potential PET-MAD and D3(BJ), 4 runs (202 to 214 atoms): 2,686 to 6,849 s each on 16 vCPUs (AMD EPYC, Intel Xeon).", "r²SCAN+rVV10 relaxation of a molecule in the DFT code, with the learned potential PET-MAD choosing the steps (6 atoms): 93 s on 8 vCPUs (AMD EPYC).", "r²SCAN+rVV10 single point of a molecule in the DFT code, with a search for lower electronic states (6 atoms): 97 s on 8 vCPUs (AMD EPYC).", "r²SCAN+rVV10 relaxation, with the learned potential PET-MAD choosing the steps, 11 runs (202 to 214 atoms): 1,785 to 7,937 s each on 32 vCPUs (AMD EPYC, Intel Xeon).", "anneals by molecular dynamics, and relaxations with a learned potential, and not DFT, 8 runs (202 to 214 atoms): 136 to 213 s each on one shared H100.", "r²SCAN+rVV10 single point, with a search for lower electronic states, 11 runs (202 to 214 atoms): 901 to 3,314 s each on 32 vCPUs (AMD EPYC, Intel Xeon).", "r²SCAN+rVV10 relaxation, with the learned potential PET-MAD choosing the steps, 9 runs (196 to 208 atoms): 182 to 2,926 s each on 16 vCPUs (AMD EPYC, Intel Xeon).", "a run of the DFT code that needed more memory (208 atoms): 1,564 s on 16 vCPUs (AMD EPYC).", "r²SCAN+rVV10 search for a saddle in the DFT code, with the learned potential PET-MAD choosing the steps, 5 runs (202 to 214 atoms): 1,602 to 7,117 s each on 32 vCPUs (AMD EPYC, Intel Xeon).", "rev-vdW-DF2 single point, with a search for lower electronic states, 2 runs (196 to 208 atoms): 4,163 to 4,651 s each on 16 vCPUs (Intel Xeon).", "optB88-vdW single point, with a search for lower electronic states, 2 runs (196 to 208 atoms): 1,619 to 1,623 s each on 16 vCPUs (AMD EPYC, Intel Xeon).", "rev-vdW-DF2 single point of a molecule in the DFT code, with a search for lower electronic states (6 atoms): 44 s on 8 vCPUs (AMD EPYC).", "optB88-vdW single point of a molecule in the DFT code, with a search for lower electronic states (6 atoms): 38 s on 8 vCPUs (AMD EPYC).", "rev-vdW-DF2 single point, with a search for lower electronic states, 10 runs (202 to 214 atoms): 453 to 2,339 s each on 32 vCPUs (AMD EPYC, Intel Xeon).", "optB88-vdW single point, with a search for lower electronic states, 10 runs (202 to 214 atoms): 502 to 1,781 s each on 32 vCPUs (AMD EPYC, Intel Xeon).", "r²SCAN+rVV10 single point, with a search for lower electronic states (196 atoms): 5,140 s on 16 vCPUs (Intel Xeon).", "r²SCAN+rVV10 held relaxation, with the learned potential PET-MAD choosing the steps (202 atoms): 1,823 s on 32 vCPUs (AMD EPYC)."]}